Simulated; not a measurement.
{"material": "MnZn₃ on AlP(110)", "family": "metallic compounds on III–V and II–VI semiconductors", "design": {"semiconductor": "AlP", "face": "(110)", "contact": "MnZn3"}, "method": "Our DFT code. The contact is strained by up to 7% to fit the semiconductor's face, in up to eight orientations. For each, the learned potential PET-MAD searches where the two crystals end and how their outer atoms lie. Cells are ranked by its interface energy plus its energy for straining 1 nm of the contact. The lowest four, of those within 0.4 J/m² of the lowest, are relaxed in r²SCAN with PAW at 480 eV. Each alternates semiconductor and contact, with no vacuum and two interfaces, which are searched separately. Unless the face is polar, its barrier is the mean of the two. The electrostatic potential in the semiconductor's middle places the bulk's HSE06 band edges against r²SCAN's Fermi level, and the result is the mean over the cells. A cell's k-mesh is shifted to leave out the zone's centre and its other high-symmetry points, so that r²SCAN's narrow gap holds the Fermi level back less. VASP supplied the edges' small steps from the k-mesh to the true extrema, and the valence edge's rise by spin–orbit coupling.", "check_against_measurements": {"summary": "This method failed its comparison with measurements on such contacts. Against 47 published barriers of cleanly laid contacts on III–V crystals, nearly all pure metals and two on an antimony-covered face, it was 0.30 eV off (root mean square), and 0.19 eV too low on average. The difference between two contacts on one crystal was 0.22 eV off, which is worse than the 0.17 eV of predicting none, though the difference between two semiconductors under one metal did beat that. These compounds, the ordered alloys and interface energies are unchecked. So these values are this method's, and aren't known to be a real contact's.", "properties": {}}, "no_result": "3 of its 4 cells gave no result, as their electrons didn't reach self-consistency, their distances or energies were impossible, or their runs were lost.", "run_times": ["structure search with the learned potential PET-MAD, 4 runs (106 to 199 atoms): 444 to 1,044 s each on 16 vCPUs (AMD EPYC, Intel Xeon).", "r²SCAN relaxation in our DFT code (106 atoms): 1,313 s on 16 vCPUs (Intel Xeon).", "r²SCAN single point in our DFT code (106 atoms): 926 s on 16 vCPUs (AMD EPYC).", "a step, with no result, 2 runs: 7,543 to 21,546 s each on 16 vCPUs (Intel Xeon).", "r²SCAN relaxation in our DFT code (199 atoms): 6,980 s on 16 vCPUs (Intel Xeon).", "a step, with no result: 5,773 s on 60 vCPUs (Intel Xeon)."]}